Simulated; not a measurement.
{"formula": "Sc3NiSi3", "space_group": "C2/m", "property": "plasma frequency and Fermi velocity", "method": {"name": "r²SCAN", "program": "The DFT code and BoltzTraP2 26.3.1", "known_error": "In our tests on 28 metals, its plasma frequencies missed the measured ones by 13% in the median and were mostly too high, most of all in the magnets Fe and FeSn, at 1.7 and 2.6 times the measured."}, "notes": ["BoltzTraP2 interpolated the bands from 707 irreducible k-points. The sums over the Fermi surface are at 300 K, without spin–orbit coupling. The plasma frequency is Drude's, unscreened. All electrons are taken to have one mean free path λ, which isn't calculated. Correlations that make electrons heavier are left out."], "caution": "The crystal's structure or ground state is in some doubt; see the notes after the results.", "structure": {"cell": {"a": 9.789, "b": 3.975, "c": 12.786, "beta": 110.3}, "sites": [["Sc", "4i", 0.0262, 0, 0.3794], ["Sc", "4i", 0.1002, 0, 0.9209], ["Sc", "4i", 0.2431, 0, 0.2267], ["Ni", "4i", 0.2556, 0, 0.5954], ["Si", "4i", 0.3664, 0, 0.4546], ["Si", "4i", 0.382, 0, 0.924], ["Si", "4i", 0.4596, 0, 0.7627]], "relaxed_in": "r²SCAN", "starting_structure": "a calculated one from the Materials Project"}, "values": {"plasma_frequency_eV": 2.45, "rms_fermi_velocity_1e5_m_per_s": 2.88, "resistivity_times_mean_free_path_1e-16_ohm_m2": 24.8, "lowest_plasma_frequency_eV": 2.13, "highest_plasma_frequency_eV": 2.93, "resistivity_times_mean_free_path_along_best_axis_1e-16_ohm_m2": 18.3, "resistivity_times_mean_free_path_along_worst_axis_1e-16_ohm_m2": 31.8}, "ground_state": {"method": "r²SCAN", "program": "dft", "energy_above_hull_meV_per_atom": 0, "magnetic_order": "none"}, "notes_on_the_results": {"notes": ["The plasma frequency is 2.93 eV at 22° from a, 2.22 at 22° from the normal to the ab plane and 2.13 along b, with a root mean square of 2.45.", "The resistivity times λ is 18.3 × 10⁻¹⁶ Ω m² at 21° from a, 28.9 at 21° from the normal to the ab plane and 31.8 along b, with a harmonic mean of 24.8.", "The remaining notes are on the crystal's structure and ground state.", "Learned potentials relaxed some other structures of this formula and put them higher, and DFT didn't calculate them, so one may still be lower."]}, "run_times": {"this_property": ["r²SCAN single point with band energies, 5 runs (14 atoms, 225 k-points): from 14 s (bands at 320 k-points) to 49 s (bands at 707 k-points) on 16 vCPUs, summing to 2.1 min.", "BoltzTraP2, band interpolation and Boltzmann transport, 3 runs (14 atoms, 9 bands): from 4 s (111 irreducible k-points) to 5 s (707 irreducible k-points) on 4 vCPUs (AMD EPYC), summing to 13 s.", "Together these used 34 vCPU-minutes."]}}